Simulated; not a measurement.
{"formula": "ZnMo2O4", "space_group": "Fd-3m", "property": "relaxed structure and formation energy", "method": {"name": "r²SCAN+U (U = 2.7 eV on Mo)", "program": "our DFT code", "known_error": "On oxides and halides with a U in our tests, it missed measured formation enthalpies by 0.03 eV per atom and volumes by 1% on average. Its competing phases and elements may have used any of our builds. Put on one zero, their energies agreed within 0.13 meV per atom in nine of ten, but about one magnetic run in fifty ended in another state."}, "notes": ["The hull is built from a list of measured and predicted phases of these elements, in the same method. Most of those were relaxed by a learned potential and then loosely by DFT, which in a few left the potential's cell as it was.", "The energies of the metals with a U, and of O₂, F₂ and Cl₂, each have a shift that is fitted to measured formation enthalpies.", "The formation energy is relative to hcp Zn, Mo's fitted energy and O₂'s fitted energy.", "The relaxed crystal is itself among the listed phases, one from the Materials Project.", "In r²SCAN+U, our DFT code puts Mo₂O₃, of which our lists have no measured sample, 0.2 eV per Mo below a mixture of Mo and MoO₂, with the metal at its fitted energy. VASP, whose U acts on other orbitals, puts it 0.1 eV above. So the energy of a reaction in which trivalent Mo changes its valence is unsure by a few tenths of an eV per Mo, which can bear on the energy above the hull.", "Its gap is called direct or indirect in the zone of the magnetic cell, which is twice as large as the crystal's primitive cell and folds its bands.", "The gap in r²SCAN+U may be too narrow, but a U on Mo or W can also open a gap in a crystal that is really a metal.", "r²SCAN+U can choose the wrong magnetic order, or give one to a crystal that really has none."], "caution": "Some of these results are doubtful; see the notes after them.", "values": {"formation_energy_eV_per_atom": -1.88, "energy_above_hull_meV_per_atom": 0, "band_gap_eV": 2.44, "gap_is_direct": false, "least_direct_gap_eV": 2.59, "density_g_per_cm3": 6.34, "volume_Å3_per_atom": 12.02, "magnetic_order": "antiferromagnetic", "kind_of_order_is_decided_in_this_method": true, "net_moment_μB_per_formula_unit": 0.0, "dimensions_of_bonding": 3, "is_polar": false, "nearest_neighbours_Å": {"Zn–O": 1.98, "Mo–O": 2.14}, "neighbours": {"Zn": "4 O at 1.98 Å [ZnO₄ tetrahedron]", "Mo": "6 O at 2.14 Å [MoO₆ octahedron]", "O": "1 Zn at 1.98 Å and 3 Mo at 2.14 Å"}, "shortest_distances_of_other_pairs_Å": {"Mo–Mo": 3.1, "Zn–Mo": 3.63, "Zn–Zn": 3.79}, "lowest_mixture_of_other_formulas": [{"formula": "Mo2O3", "space_group": "R-3c", "share_of_atoms": 0.714, "formation_energy_eV_per_atom": -1.926, "structure_is_by_analogy": true}, {"formula": "ZnO", "space_group": "P6_3mc", "share_of_atoms": 0.286, "formation_energy_eV_per_atom": -1.71, "structure_is_from": "the Materials Project"}], "energy_above_that_mixture_meV_per_atom": -16}, "structure": {"origin_choice": 2, "cell": {"a": 8.763}, "sites": [["Zn", "8a", 0.125, 0.125, 0.125], ["Mo", "16d", 0.5, 0.5, 0.5], ["O", "32e", 0.2558, 0.2558, 0.2558]], "relaxed_in": "r²SCAN+U (U = 2.7 eV on Mo)", "before_relaxation": {"source": "a calculated one from the Alexandria database", "space_group": "Fd-3m", "origin_choice": 2, "cell": {"a": 8.986}, "sites": [["Zn", "8a", 0.125, 0.125, 0.125], ["Mo", "16d", 0.5, 0.5, 0.5], ["O", "32e", 0.2574, 0.2574, 0.2574]]}}, "notes_on_the_results": {"notes": ["DFT reaches this structure both by itself and after a learned potential has taken the relaxation's first steps. No distortion of lower symmetry was looked for, except any that an order of spins or orbitals brings, so the crystal may be unstable against one.", "Through its 4 O, Zn shares corners with 12 Mo. Through its 6 O, Mo shares edges with 6 Mo, and corners with 6 Zn.", "Another structure of this formula, one from the Materials Project in space group P1, lies 36 meV per atom above the crystal.", "In its magnetic order, a distortion strains the crystal by up to 0.9% and shifts atoms by up to 0.04 Å, which is averaged out in the structure that is given.", "Occupations of the d shells' natural orbitals, out of 1 for each spin, with U = 2.7 eV on Mo: Mo, majority 0.98 × 2, 0.97, 0.30 × 2 and minority 0.26, 0.25, 0.12 × 2, 0.11.", "A U works against bonds between atoms of Mo or W, and favours moments in their place. In our tests the U stretched the Mo–Mo pairs of four halides 0.6 to 0.7 Å beyond their measured lengths, which r²SCAN alone missed by 0.2 to 0.3. It stretched two other crystals' by 0.2, and left several as they were. In this crystal, atoms of Mo or W have moments, and their polyhedra share edges or faces. Not all such neighbours really bond. But if these do, their moments, their couplings and the gap may be false, and a form with shorter bonds may be more stable. An oxide may also seem much more stable than it is: of 36 with such moments, the U lowered the energy above the hull in 28, and by over 100 meV per atom in 11."]}, "run_times": {"relaxation_and_ground_state": ["The learned potential PET-MAD, first guess at the structure, which DFT may not use (14 atoms): 14 s on 4 vCPUs (AMD EPYC).", "Our DFT code, r²SCAN+U single point, 10 runs: from 5 s (14 atoms, 4×4×4 k-mesh, light settings) to 15 s (28 atoms, 32 k-points, spin-polarised, light settings) on 4 vCPUs (AMD EPYC), summing to 90 s.", "Our DFT code, r²SCAN+U single point, 2 runs (28 atoms, 108 k-points, spin-polarised): 13 to 17 s each on 16 vCPUs.", "Our DFT code, r²SCAN+U relaxation, 2 runs (14 atoms, spin-polarised): 9 s (3×3×3 k-mesh, 5 steps) and 15 s (5×5×5 k-mesh, 6 steps) on 4 vCPUs (AMD EPYC).", "Our DFT code, r²SCAN+U relaxation, 3 runs (28 atoms, 36 k-points, spin-polarised, 6 steps): 19 to 26 s each on 16 vCPUs, summing to 68 s.", "Our DFT code, r²SCAN+U single point with band energies, 2 runs (28 atoms, 108 k-points, spin-polarised): 21 s (bands at 13 k-points) and 27 s (bands at 42 k-points) on 16 vCPUs (AMD EPYC).", "Together these used 47 vCPU-minutes."]}}